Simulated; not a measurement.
{"formula": "In7Te", "space_group": "Fm-3m", "property": "orbital make-up of the electronic states", "method": {"name": "r²SCAN, with Löwdin's projections of the states", "program": "our DFT code", "known_error": "In our tests on 61 crystals, our DFT code and VASP agreed within 0.05 eV on a centre and 1 point on a share nine times in ten, but another choice of orbitals often changes a share by 10 to 60% of itself, and typically moves a centre by 0.1 eV, or by 0.3 for an early metal's d and 0.7 for a metal's p."}, "notes": ["Our DFT code projects the states on free atoms' orbitals, made orthogonal by Löwdin's method, and our own script averages over energy, so counts and shares are approximate.", "A shell's centre is the mean energy of the middle 80% of its filled states, over all its element's atoms, and its marks are the means around their 10% and 90% points. Its count includes its share of the bonds, so a formally empty shell has one too.", "Energies are from the Fermi level, and states are counted down to −17 eV. A shell may have gaps between its marks, so its centre is a mean and needn't be a level. Weight in a distant band can pull a mark far out, and the centre too.", "Densities of states are of both spins, and are converged to about 5%, except beside narrow peaks and in dips. Those at the Fermi level are averaged over about 0.1 eV, so beside a steep edge they take in its tail.", "The rest of the states lies in shells that aren't named, such as most elements' outer s, or in no orbital, as between the atoms.", "These states are calculated without spin–orbit coupling, which would split In 5p and Te 5p."], "values": {"filled_shells": {"In 5s": {"electrons_per_atom": 1.4, "centre_eV": -4.36, "lower_mark_eV": -7.8, "upper_mark_eV": -1.1}, "In 5p": {"electrons_per_atom": 1.6, "centre_eV": -3.71, "lower_mark_eV": null, "upper_mark_eV": -0.5}, "Te 5s": {"electrons_per_atom": 1.8, "centre_eV": -11.28, "lower_mark_eV": -12.0, "upper_mark_eV": -5.2}, "Te 5p": {"electrons_per_atom": 4.1, "centre_eV": -3.06, "lower_mark_eV": -6.2, "upper_mark_eV": -1.1}}, "states_at_the_fermi_level_per_eV_per_atom": 0.38, "mean_states_per_eV_per_atom_in_ranges_from_the_fermi_level": {"−1.5 to 0 eV": 0.4, "−0.3 to 0 eV": 0.4, "0 to 0.3 eV": 0.43, "0 to 1.5 eV": 0.47}, "shares_at_the_fermi_level_percent": {"In 5p": 62, "In 5s": 26, "Te 5p": 9, "Te 5s": 1, "the rest": 3}, "states_at_the_fermi_level_per_eV_per_atom_of_its_element": {"In 5s": 0.11, "In 5p": 0.27, "Te 5s": 0.043, "Te 5p": 0.26}}, "structure": {"cell": {"a": 9.636}, "sites": [["In", "4a", 0, 0, 0], ["In", "24d", 0, 0.25, 0.25], ["Te", "4b", 0.5, 0.5, 0.5]], "relaxed_in": "r²SCAN", "starting_structure": "a calculated one from the Alexandria database"}, "ground_state": {"method": "r²SCAN", "program": "our DFT code", "energy_above_hull_meV_per_atom": 113, "magnetic_order": "none"}, "notes_on_the_results": {"notes": ["Part of In 5p lies far down, among the s bands, which pull its lower mark down to −8.4 eV, so that isn't given as a value.", "Within 1.5 eV of the Fermi level the density of states, per eV and atom and averaged over about 0.1 eV, is highest (0.55) at +0.40 eV. Within 1.5 eV of the Fermi level it is lowest (0.33) at −1.25 eV."]}, "run_times": {"this_property": ["Our DFT code, r²SCAN single point with density of states (8 atoms, 7×7×7 k-mesh, 12×12×12 k-mesh for the density of states): 24 s on 4 vCPUs (AMD EPYC)."]}}